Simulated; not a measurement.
{"material": "amorphous Sb₅₉Te₂₃Se₁₈", "nominal_atomic_percent": {"Sb": 59.0, "Se": 18.0, "Te": 23.0}, "how_its_cells_were_made": "A learned potential (a NEP) cooled 6 melts of about 100 atoms (starting temperature 1200 K) at 0.7 to 6.3 K/ps, under 0.3 GPa, and another, PET-MAD, annealed them. VASP, in r²SCAN+rVV10 without spin, then relaxed each glass's atoms and volume at 0 K. The melts were cooled under a load, which was chosen to bring six trial glasses near their measured densities. So fast a quench leaves more disorder than a real glass has, and the composition may really crystallise or unmix.", "cell": "Number 4 of 6. One cell's values scatter about the glass's.", "atoms_in_the_cell": {"Sb": 60, "Se": 18, "Te": 23}, "structure": {"method": "A learned potential's quench, last relaxed in r²SCAN+rVV10 by our DFT code.", "cubic_cell_side_angstrom": 14.894, "positions_angstrom": {"Sb": [[4.83, 9.73, 11.31], [0.32, 14.04, 14.45], [3.56, 4.98, 1.71], [7.53, 4.77, 1.76], [11.35, 10.75, 3.3], [14.86, 5.17, 11.75], [7.74, 9.25, 3.01], [9.76, 3.62, 0.25], [9.54, 10.55, 6.85], [7.81, 14.19, 14.74], [6.79, 14.44, 2.6], [6.05, 11.71, 13.07], [13.96, 4.65, 0.96], [6.57, 2.49, 5.22], [2.35, 9.07, 12.71], [7.01, 13.91, 7.03], [12.76, 0.35, 0.72], [12.1, 14.47, 4.94], [9.26, 12.64, 10.52], [12.57, 7.42, 4.77], [6.0, 7.64, 14.53], [13.65, 2.36, 8.27], [11.23, 3.13, 3.99], [13.28, 13.01, 11.6], [5.58, 8.7, 7.83], [0.76, 1.28, 12.47], [0.67, 1.99, 6.19], [4.64, 1.83, 13.76], [2.24, 3.11, 14.81], [14.0, 9.75, 0.86], [4.59, 6.49, 9.43], [7.45, 4.59, 10.88], [1.96, 0.06, 1.81], [11.52, 9.7, 12.42], [2.52, 6.49, 5.62], [4.49, 4.91, 6.98], [10.37, 12.79, 14.78], [0.11, 10.09, 9.35], [6.75, 6.63, 6.23], [2.69, 5.26, 12.93], [9.9, 8.08, 10.67], [0.01, 10.52, 4.87], [14.06, 7.93, 11.06], [6.59, 13.79, 11.13], [3.06, 1.65, 7.78], [3.35, 0.34, 11.67], [3.4, 12.76, 13.58], [12.18, 11.04, 9.87], [8.81, 2.19, 9.82], [12.14, 7.07, 9.12], [3.8, 11.78, 3.94], [0.53, 6.3, 7.81], [1.17, 14.01, 6.13], [2.2, 13.92, 8.81], [3.87, 9.44, 2.22], [9.74, 5.67, 12.31], [14.65, 0.06, 9.96], [7.87, 9.97, 9.2], [10.03, 4.1, 8.03], [11.68, 4.55, 10.44]], "Se": [[2.3, 7.78, 9.25], [9.36, 12.06, 2.28], [6.14, 10.59, 1.44], [2.34, 6.81, 0.21], [13.8, 8.89, 6.64], [11.62, 1.31, 6.8], [9.42, 13.68, 8.1], [6.69, 8.03, 12.06], [9.29, 10.93, 13.23], [4.23, 14.07, 0.75], [1.48, 11.17, 11.35], [11.6, 8.94, 1.44], [0.96, 4.18, 9.35], [2.48, 10.61, 14.85], [13.3, 12.05, 2.22], [10.1, 1.71, 1.97], [8.25, 5.92, 8.67], [1.57, 12.52, 2.81]], "Te": [[4.28, 2.99, 11.15], [13.45, 6.77, 14.11], [5.55, 12.26, 8.99], [0.57, 8.42, 2.94], [12.86, 2.71, 14.04], [11.55, 5.39, 2.29], [8.32, 1.73, 13.46], [6.53, 1.67, 8.29], [10.97, 14.6, 11.88], [8.52, 0.42, 4.72], [13.97, 1.08, 3.25], [6.0, 4.84, 14.15], [9.84, 7.88, 5.75], [4.22, 0.37, 5.5], [1.64, 4.52, 3.78], [13.14, 4.92, 5.96], [5.56, 7.45, 3.67], [13.52, 12.87, 6.78], [7.19, 11.17, 5.4], [8.82, 4.47, 4.74], [2.54, 10.6, 6.19], [5.85, 2.23, 2.31], [8.61, 7.42, 0.66]]}}, "density": {"method": "The volume that VASP's r²SCAN+rVV10 gave after the learned potential's quench.", "known_error": "It was about 4% under the measured density in 32 chalcogenide glasses and films.", "g_per_cm3": 5.86}, "thermal_conductivity": {"method": "Calculated by the harmonic theory of Allen and Feldman, in r²SCAN+rVV10 without spin, by our plane-wave PAW DFT code. That relaxed the cell's atoms again at its volume, to 0.003 eV/Å, and found its force constants by perturbation theory, at 300 eV and Γ. They were interpolated to 4×4×4 wavevectors, with the long-ranged forces of the Born charges. A mode's diffusivity sums its couplings to the others by the heat flux, and we gave that sum's delta function a Gaussian's standard deviation of 0.28 meV, which is four spacings of the lower half of the modes. The modes have Bose–Einstein statistics, and the structure is frozen at every temperature. Anharmonicity, the long free paths of sound waves, any electrons' heat and a film's interfaces are left out.", "known_error": "It usually reads low, and it failed its check on changes. For about 35 chalcogenide glasses and films at room temperature, it gave a median of about 0.75 of the measured value, and 0.6 to 1.15 for eight in ten. Most bulk selenides read about 0.7, as did Ge₂Sb₂Te₅, the best-measured film, while one laboratory's films and two Te-rich glasses mostly read high. It followed the changes among bulk Ge–Ga–Se glasses, but among like tellurides it did worse than assuming none. Other temperatures are unchecked, and many such glasses soften or crystallise below 600 K.", "at_300_k_w_per_m_k": 0.163, "along_x_y_and_z_at_300_k_w_per_m_k": [0.16, 0.157, 0.171], "by_temperature_w_per_m_k": {"100 K": 0.152, "150 K": 0.158, "200 K": 0.161, "250 K": 0.162, "300 K": 0.163, "400 K": 0.163, "500 K": 0.164, "600 K": 0.164}}, "dielectric_response": {"method": "Perturbation theory in r²SCAN+rVV10 by our DFT code, on one shifted k-point, with the ions' part from the harmonic modes at Γ. One soft mode can dominate that part in a cell.", "known_error": "These weren't checked against measurements, and defect levels in a quenched cell's gap can inflate them. In 99 chalcogenide cells the electronic constant was a median 6% above that of a method in VASP, and the static one 9%. In this cell, the program warned that the k-points may be too few for this response.", "electronic_dielectric_constant": 23.4, "static_dielectric_constant": 54.7, "mean_born_charges_e": {"Sb": 1.85, "Se": -2.89, "Te": -2.56}}, "notes_on_the_results": {"remarks": ["3 of the 6 melts showed Bragg peaks at first, and ended amorphous only when cooled again, faster."]}, "run_times": ["r²SCAN+rVV10 relaxation, perturbation theory with a field and Allen–Feldman sums in our DFT code (101 atoms): 3,144 s on 16 vCPUs (AMD EPYC)."]}